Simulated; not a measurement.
{"formula": "MgPd3As2", "space_group": "C2/m", "property": "orbital make-up of the electronic states", "method": {"name": "r²SCAN, with Löwdin's projections of the states", "program": "our DFT code", "known_error": "In our tests on 61 crystals, our DFT code and VASP agreed within 0.05 eV on a centre and 1 point on a share nine times in ten, but another choice of orbitals often changes a share by 10 to 60% of itself, and typically moves a centre by 0.1 eV, or by 0.3 for an early metal's d and 0.7 for a metal's p."}, "notes": ["Our DFT code projects the states on free atoms' orbitals, made orthogonal by Löwdin's method, and our own script averages over energy, so counts and shares are approximate.", "A shell's centre is the mean energy of the middle 80% of its filled states, over all its element's atoms, and its marks are the means around their 10% and 90% points. Its count includes its share of the bonds, so a formally empty shell has one too.", "Energies are from the Fermi level, and states are counted down to −12 eV, or −17 for As 4s and As 4p. A shell may have gaps between its marks, so its centre is a mean and needn't be a level. Weight in a distant band can pull a mark far out, and the centre too.", "Densities of states are of both spins, and are converged to about 5%, except beside narrow peaks and in dips. Those at the Fermi level are averaged over about 0.1 eV, so beside a steep edge they take in its tail.", "The rest of the states lies in shells that aren't named, such as most elements' outer s, or in no orbital, as between the atoms. Most metals' empty p shells aren't projected on, so their neighbours' counts and shares take in part of that weight."], "structure": {"cell": {"a": 16.867, "b": 3.815, "c": 10.013, "beta": 106.88}, "sites": [["Mg", "2a", 0, 0, 0], ["Mg", "4i", 0.1644, 0, 0.7094], ["Pd", "2d", 0, 0.5, 0.5], ["Pd", "4i", 0.0467, 0, 0.3178], ["Pd", "4i", 0.2265, 0, 0.3812], ["Pd", "4i", 0.3172, 0, 0.0478], ["Pd", "4i", 0.3967, 0, 0.8326], ["As", "4i", 0.1912, 0, 0.1273], ["As", "4i", 0.3634, 0, 0.5424], ["As", "4i", 0.452, 0, 0.2277]], "relaxed_in": "r²SCAN", "starting_structure": "a calculated one from the Alexandria database"}, "values": {"filled_shells": {"Pd 4d": {"electrons_per_atom": 9.2, "centre_eV": -3.47, "lower_mark_eV": -5.5, "upper_mark_eV": -1.7}, "As 4s": {"electrons_per_atom": 1.7, "centre_eV": -11.72, "lower_mark_eV": -12.8, "upper_mark_eV": -4.7}, "As 4p": {"electrons_per_atom": 3.8, "centre_eV": -4.16, "lower_mark_eV": -6.4, "upper_mark_eV": -0.8}}, "states_at_the_fermi_level_per_eV_per_atom": 0.32, "mean_states_per_eV_per_atom_in_ranges_from_the_fermi_level": {"−1.5 to 0 eV": 0.47, "−0.3 to 0 eV": 0.37, "0 to 0.3 eV": 0.29, "0 to 1.5 eV": 0.34}, "shares_at_the_fermi_level_percent": {"As 4p": 42, "Pd 4d": 41, "As 4s": 5, "the rest": 11}, "states_at_the_fermi_level_per_eV_per_atom_of_its_element": {"Pd 4d": 0.26, "As 4s": 0.05, "As 4p": 0.4}}, "ground_state": {"method": "r²SCAN", "program": "our DFT code", "energy_above_hull_meV_per_atom": 63, "magnetic_order": "none"}, "notes_on_the_results": {"notes": ["Within 1.5 eV of the Fermi level the density of states, per eV and atom and averaged over about 0.1 eV, is highest (0.65) at −1.30 eV. Within 1.5 eV of the Fermi level it is lowest (0.28) at +0.80 eV."]}, "run_times": {"this_property": ["Our DFT code, r²SCAN single point with density of states (18 atoms, 400 k-points, 2,268-point k-mesh for the density of states): 3.8 min on 16 vCPUs (Intel Xeon)."]}}